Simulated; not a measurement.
{"formula": "SrMnF5", "space_group": "C2/c", "property": "Bader charges", "method": {"name": "r²SCAN+U (U = 1.7 eV on Mn), with Bader's analysis of the density", "program": "our DFT code", "known_error": "In our tests on over 100 crystals, our DFT code's and VASP's mean charges of an element differed by 0.01 e in the median, and by about 0.3 e at most, in perchlorates, where our DFT code's match a calculation with all the electrons."}, "notes": ["Sites are numbered by element in the order of the structure's list, and are given only where an element's atoms differ by 0.05 e or more.", "A Bader charge is not an oxidation state: in a salt it's usually smaller, and in an alloy it also counts how the atoms share the space.", "Our own script averages the atoms' charges, and gives any maximum of the density on a bond between two like atoms of a non-metal or metalloid to those atoms.", "The remaining notes are on the crystal's structure and ground state.", "In our tests on five chlorides and bromides, the gap in r²SCAN with a U was up to 1.5 eV too narrow. We have tested no fluoride, whose gap may be several eV too narrow.", "r²SCAN+U can choose the wrong magnetic order, or give one to a crystal that really has none."], "caution": "The crystal's structure or ground state is in some doubt; see the notes after the results.", "structure": {"cell": {"a": 6.249, "b": 8.725, "c": 7.459, "beta": 100.32}, "sites": [["Sr", "4e", 0, 0.3832, 0.25], ["Mn", "4a", 0, 0, 0], ["F", "4e", 0, 0.1064, 0.25], ["F", "8f", 0.1128, 0.1778, 0.6062], ["F", "8f", 0.2048, 0.4382, 0.995]], "relaxed_in": "r²SCAN+U (U = 1.7 eV on Mn)", "starting_structure": "a calculated one from the Alexandria database"}, "values": {"mean_charges_e": {"Sr": 1.76, "Mn": 2.03, "F": -0.76}, "charges_of_unlike_sites_e": {"F1": -0.81, "F2": -0.72, "F3": -0.77}, "mean_basin_volumes_Å3": {"Sr": 17.5, "Mn": 7.5, "F": 15.0}}, "ground_state": {"method": "r²SCAN+U", "program": "our DFT code", "energy_above_hull_meV_per_atom": 10, "magnetic_order": "antiferromagnetic"}, "notes_on_the_results": {"notes": ["The remaining notes are on the crystal's structure and ground state.", "The crystal lies 10 meV per atom above another structure of this formula, one built by analogy with a form of CaMnF₅, in space group C2/c too but with its atoms arranged differently."]}, "run_times": {"this_property": ["Our DFT code, r²SCAN+U single point with Bader charges (14 atoms, 216 k-points, spin-polarised): 51 s on 16 vCPUs (AMD EPYC)."]}}